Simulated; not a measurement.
{"formula": "CmHPo", "space_group": "P-6m2", "property": "electric field gradients and quadrupole couplings", "method": {"name": "r²SCAN", "program": "dft", "known_error": "In our tests on 74 crystals, none a known magnet or with a U, 83 quadrupole couplings lay typically 10% from the measured ones, but small ones can be far off, and in four salts with nearly degenerate d orbitals Fe's Mössbauer splittings were mostly 1.6 to 3 times too large."}, "notes": ["The gradients are for atoms at rest. Vzz is the tensor's principal value of largest size. A coupling is the size of eQVzz/h, for the isotope's tabulated quadrupole moment Q (Stone, IAEA, INDC(NDS)-0833, 2021).", "Spin–orbit coupling is left out, which can move the gradients at and beside Cm and Po. In our tests it moved some heavy elements' by next to nothing, and Bi's in Bi₂Se₃ by over half.", "We haven't compared a gradient at Po with measurement, so the known error doesn't cover it.", "The gradients are those of the magnetic state, whose order, uneven filling of the orbitals or slight distortion can give a site a gradient or an asymmetry that the structure's symmetry forbids. Where it makes a site's atoms differ, the largest is given. An NQR line leaves out the hyperfine field of that order, which would split it.", "Our tests had no ²H.", "The remaining notes are on the crystal's structure and ground state.", "Nearly all the compounds of Cm and Po from which the hull is built are copies of like elements' compounds, so a missing competing phase is likelier than usual.", "Without spin–orbit coupling, the gap in r²SCAN of a compound of Pb, Bi or Po can be far wider than the real one, as it is in PbTe and Bi₂Te₃.", "With spin–orbit coupling a gap in r²SCAN is usually too narrow, so it needn't be nearer the real one than the gap without.", "r²SCAN can choose the wrong magnetic order, or give one to a crystal that really has none."], "structure": {"cell": {"a": 4.138, "c": 4.444}, "sites": [["Cm", "1a", 0, 0, 0], ["H", "1c", "1/3", "2/3", 0], ["Po", "1f", "2/3", "1/3", 0.5]], "relaxed_in": "r²SCAN", "starting_structure": "a guess, made by putting other elements into another crystal's structure, with its cell estimated from like compounds, by learned potentials and a fit to DFT's volumes"}, "values": {"sites": {"Cm": {"Vzz_1e21_V_per_m2": null}, "H": {"Vzz_1e21_V_per_m2": -0.33, "asymmetry": 0.01, "Vzz_axis": "along c", "isotope": "2H", "quadrupole_coupling_size_MHz": 0.023, "highest_NQR_line_MHz": 0.017}, "Po": {"Vzz_1e21_V_per_m2": 18.3, "asymmetry": 0.05}}}, "ground_state": {"method": "r²SCAN", "program": "dft", "energy_above_hull_meV_per_atom": 0, "magnetic_order": "antiferromagnetic"}, "notes_on_the_results": {"notes": ["In 10²¹ V/m², Vzz comes out as +11.6 (asymmetry 0.01) at Cm. That isn't given as a value, since the f shell may be partly filled, and this calculation can't be relied on for which of its orbitals are filled."]}, "run_times": {"this_property": ["r²SCAN single point with electric field gradients (12 atoms, 360 k-points, spin-polarised): 60 s on 16 vCPUs (AMD EPYC)."]}}